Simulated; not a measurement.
{"formula": "AgSbF6", "space_group": "Fm-3m", "property": "relaxed structure and formation energy", "method": {"name": "r²SCAN", "program": "dft", "known_error": "On oxides and halides in our tests, it missed measured formation enthalpies by 0.07 eV per atom and volumes by 1% on average. Its competing phases and elements may have used any of our builds. Put on one zero, their energies agreed within 0.13 meV per atom in nine of ten, but about one magnetic run in fifty ended in another state."}, "notes": ["A learned potential took the relaxation's first steps, and DFT finished it. No distortion of lower symmetry was looked for, except any that an order of spins or orbitals brings, so the crystal may be unstable against one.", "The values with spin–orbit coupling rest on a further run, with no atom moved. All the others leave it out.", "The hull is built from a list of measured and predicted phases of these elements, in the same method. Most of those were relaxed by a learned potential and then loosely by DFT, which in a few left the potential's cell as it was.", "In our tests the cohesive energies of 22 transition metals missed by 0.4 eV per atom on average, and a compound carries its elements' errors in proportion.", "The formation energy is relative to fcc Ag, rhombohedral Sb and F₂ molecules.", "r²SCAN puts Cu's and Ag's filled d levels too high, so such a compound's gap is typically 1 to 2 eV too narrow, and can close."], "structure": {"cell": {"a": 8.64}, "sites": [["Ag", "4a", 0, 0, 0], ["Sb", "4b", 0.5, 0.5, 0.5], ["F", "24e", 0.2802, 0, 0]], "relaxed_in": "r²SCAN", "before_relaxation": {"source": "a calculated one from the Open Quantum Materials Database", "space_group": "Fm-3m", "cell": {"a": 8.385}, "sites": [["Ag", "4a", 0, 0, 0], ["Sb", "4b", 0.5, 0.5, 0.5], ["F", "24e", 0.272, 0, 0]]}}, "values": {"formation_energy_eV_per_atom": -2.206, "energy_above_hull_meV_per_atom": 19, "cohesive_energy_eV_per_atom": 3.54, "band_gap_eV": 2.2, "gap_is_direct": true, "least_direct_gap_eV": 2.2, "density_g_per_cm3": 3.54, "volume_Å3_per_atom": 20.15, "magnetic_order": "none", "formation_energy_with_spin_orbit_eV_per_atom": -2.199, "band_gap_with_spin_orbit_eV": 2.12, "least_direct_gap_with_spin_orbit_eV": 2.12, "dimensions_of_bonding": 3, "is_polar": false, "nearest_neighbours_Å": {"Sb–F": 1.9, "Ag–F": 2.42}, "neighbours": {"Ag": "6 F at 2.42 Å [AgF₆ octahedron]", "Sb": "6 F at 1.90 Å [SbF₆ octahedron]", "F": "1 Sb at 1.90 Å and 1 Ag at 2.42 Å (Sb–F–Ag 180°)"}, "lowest_mixture_of_other_formulas": [{"formula": "Ag3Sb4F24", "space_group": "I-43d", "share_of_atoms": 0.912, "formation_energy_eV_per_atom": -2.239, "structure_is_from": "the Materials Project"}, {"formula": "Ag2F", "space_group": "P-3m1", "share_of_atoms": 0.055, "formation_energy_eV_per_atom": -0.847, "structure_is_from": "the Materials Project"}, {"formula": "Sb2F7", "space_group": "P2_1/m", "share_of_atoms": 0.033, "formation_energy_eV_per_atom": -2.489, "structure_is_from": "the Materials Project"}], "energy_above_that_mixture_meV_per_atom": -36}, "measured": ["Measured on AgSbF6 (KSbF6 type, cubic, Ia-3): density 4.75 g/cm³ (pycnometry).", "Measured on AgSbF6 (Ia-3): volume 14.93 Å³/atom (diffraction)."], "notes_on_the_results": {"notes": ["Through its 6 F, Ag shares corners with 6 Sb. Through its 6 F, Sb shares corners with 6 Ag.", "The crystal lies 19 meV per atom above another structure of this formula, a measured one (COD 1509330) in space group Ia-3. That structure has a formation energy of −2.225 eV per atom and 14.3 Å³ per atom, and is listed with 32 atoms in its primitive cell. On its own mesh of k-points, that structure's gap is 2.3 eV in r²SCAN.", "The relaxed crystal is itself among the listed phases, one built by analogy with a form of AgAsF₆.", "No moments survive from a start with parallel spins.", "The band gap is direct, at Γ. The valence bands are as high at X, to within 0.01 eV."]}, "run_times": {"relaxation_and_ground_state": ["The learned potential PET-MAD, first guess at the structure, which DFT may not use (8 atoms): 14 s on 4 vCPUs (AMD EPYC).", "r²SCAN single point, 3 runs (8 atoms): from 5 s (4×4×4 k-mesh) to 7 s (6×6×6 k-mesh) on 4 vCPUs (AMD EPYC), summing to 18 s.", "r²SCAN relaxation (8 atoms, 4×4×4 k-mesh, 5 steps): 7 s on 4 vCPUs (AMD EPYC).", "r²SCAN single point with band energies, 2 runs (8 atoms, 4×4×4 k-mesh): 6 s (bands at 11 k-points) and 7 s (bands at 32 k-points) on 4 vCPUs (AMD EPYC).", "r²SCAN+SOC single point with band energies (8 atoms, 4×4×4 k-mesh, bands at 7 k-points): 10 s on 4 vCPUs (AMD EPYC).", "Together these used 4.1 vCPU-minutes."]}}